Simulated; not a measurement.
{"formula": "ZnIn2SnP4", "space_group": "I-42m", "property": "point defect", "of": {"defect": "In vacancy"}, "method": {"name": "HSE06 supercell at one k-point, with the atoms held where r²SCAN left them after a search in PBEsol, and corrected for its size", "program": "VASP 6.6.1, with our DFT code for the band gap and the permittivities, our DFT code for the step to the valence-band top, and pydefect 0.10.1 for the correction", "known_error": "This sort of defect wasn't checked systematically, but donors' levels deeper than 0.1 eV were 0.3 eV from measured ones on average, and anion vacancies' 0.5 eV. Any check of this hybrid's levels against measurement, here or in the notes, used r²SCAN's step from the supercell's highest filled level to the valence-band top. None was repeated with the hybrid's own step, which is used here. That step is calculated in our DFT code, and is taken to be the same in VASP."}, "caution": "Some of these results are doubtful; see the notes after them.", "structure": {"cell": {"a": 5.775, "c": 11.587}, "sites": [["Zn", "2a", 0, 0, 0], ["In", "4d", 0, 0.5, 0.25], ["Sn", "2b", 0, 0, 0.5], ["P", "8i", 0.2401, 0.2401, 0.1189]], "relaxed_in": "r²SCAN", "starting_structure": "a calculated one, made by putting other elements into a structure from the Materials Project or the Crystallography Open Database and relaxing it with the learned potential PET-OMat"}, "values": {"host_band_gap_eV": 1.46, "stable_charges": null, "transition_levels": [{"charges": "+3/+1", "above_valence_band_eV": 0.05, "below_conduction_band_eV": 1.41}, {"charges": "+1/0", "above_valence_band_eV": 1.16, "below_conduction_band_eV": 0.29}, {"charges": "0/-3", "above_valence_band_eV": null, "below_conduction_band_eV": null}]}, "ground_state": {"method": "r²SCAN", "program": "our DFT code", "energy_above_hull_meV_per_atom": 8, "magnetic_order": "none"}, "notes_on_the_results": {"notes": ["Charges from +3 to −3 were calculated, in a supercell of 48 atoms whose images lie 10.8 Å apart. There, at one mean-value k-point, away from Γ, VASP relaxed 42 defect structures with PBEsol, and then, with r²SCAN, the best at each charge that the defect held. A relaxation stops, often at its first step in the second functional, once it is predicted to gain under 4 meV more in the first or 8 meV in the second, and that gain is counted. One that runs out of steps may have up to 50 meV left. The size correction (after Kumagai and Oba) uses a static permittivity of 12.8.", "VASP then ran HSE06 on seven of the defect's structures and on the perfect cell, with the atoms held. Those are the states that were stable in r²SCAN or might become so, and the hybrid hasn't tested any other charge. The valence-band top is the perfect cell's highest level, moved by HSE06's own step from its k-point to the true top, and the gap of 1.5 eV is HSE06's by our DFT code. These values leave out spin–orbit coupling, which narrows the ground state's gap by 0.03 eV. The step from the perfect cell's highest filled level to the valence-band top is 0.49 eV, by two HSE06 runs in our DFT code on r²SCAN's structures: the perfect supercell at its one k-point, and the crystal's own cell on a k-mesh. Having only one k-point shifts that level, usually downwards through the exact exchange, and counting the step from it cancels that error.", "The study in r²SCAN has these doubts. The closed shell at a charge of −1 came out unstable beside a stable open one, from whose structure it wasn't started. So a lower form or spin of it may have been missed, and its energy and levels aren't settled. That charge may be the lowest in mid-gap, so the energy there isn't settled. With the Fermi level at the valence-band top, Sn on In's site and a distant vacancy of Sn together cost 0.7 eV less, so there this vacancy may turn into such a pair. With the Fermi level at the conduction-band bottom, Zn on In's site and a distant vacancy of Zn together cost 1.2 eV less, so there this vacancy may turn into such a pair. The hybrid ran only on its structures, so a level beside a charge of −1 isn't settled here either.", "A hybrid can put a charge's structures and spins in another order than r²SCAN does, and tends to favour bonds between anions. So any other one that r²SCAN had relaxed was to be repeated too, if by r²SCAN's differences of energy it would come within 0.2 eV of being stable in HSE06, or within 0.8 eV where it has more such bonds than r²SCAN's choice. That added one run, at a charge of −1, but that changes none of the stable states.", "As the Fermi level rises through the gap, the defect's charge seems to go from +3 to +1, then 0, then −3. (+3/+1) lies 0.05 eV above the valence-band top and 1.41 eV below the conduction-band bottom. It takes more than one electron at once, but there the charge +2 lies 0.05 eV higher, so near that a negative U isn't shown. (+1/0) lies 1.16 eV above the valence-band top and 0.29 eV below the conduction-band bottom.", "At a charge of −3, its 4 nearest P (at first 2.55 Å away) move about 0.3 Å inwards. At a charge of 0, with one unpaired electron and 50% of the atoms' spin on one In and one Sn, one P atom nearby moves 2.6 Å, into the empty site, and then has 3 P at 2.25 to 2.31 Å. At a charge of +1, one P atom nearby moves 2.6 Å, into the empty site, and then has 3 P at 2.24 to 2.30 Å. At a charge of +3, one P atom nearby moves 2.6 Å, into the empty site, and then has 3 P at 2.24 to 2.27 Å.", "At a charge of −1 or above, the vacancy's holes can bond the anions around it in many ways. So further starting structures brought those anions together, or moved one towards the empty site. The most promising new structures, if any, were also relaxed in r²SCAN, and count where it finds them clearly lower. A still lower one isn't ruled out. That near the valence-band top, and at so high a charge, (+3/+1) may not lie in the gap at all, given the error of the correction for the cell's size. That near the conduction-band bottom, and at so high a charge, (0/−3) may not lie in the gap at all, given the error of the correction for the cell's size.", "At a charge of 0, +1 and +3 it has in effect become P on In's site beside a vacancy of P. No barrier to that change was calculated, so a plain vacancy may persist, with other levels. Only the nearest neighbours are listed, so longer bonds may be left out.", "Separate calculations, on this crystal or similar ones, suggest that, at a charge of −2 or −3, the vacancy may have a lower structure than this search found, in which an atom of another element has left its own site for the empty one. So the values that this is estimated to change most aren't given, and others may be off by some tenths of an eV. The other values and notes are for the structures that were found, which may persist behind a barrier that wasn't calculated.", "The remaining notes are on the crystal's structure and ground state.", "At its size, the gap in r²SCAN is typically 20 to 40% too narrow, by our tests, and can be under half the real one."]}, "run_times": {"this_property": ["Our DFT code, r²SCAN single point (8 atoms, 75 k-points): 7 s on 4 vCPUs (AMD EPYC).", "Our DFT code, HSE06 single point with band energies (8 atoms, 75 k-points, bands at 3 k-points): 55 s on 16 vCPUs (AMD EPYC).", "Our DFT code, r²SCAN single point with band energies (8 atoms, 5×5×5 k-mesh, bands at 4 k-points): 8 s on 4 vCPUs (AMD EPYC).", "Our DFT code, r²SCAN DFPT Γ-point phonons, permittivity and Born charges with their ground state (8 atoms, 147 k-points, 8×8×8 k-mesh for the density and further k-points of its own for the field's response): 92 s on 16 vCPUs (AMD EPYC).", "pydefect, finite-size charge corrections, 58 runs: 2 to 4 s each on 4 vCPUs, summing to 2.2 min.", "Our DFT code, HSE06 single point of the perfect supercell for the step to the valence-band top (48 atoms, 1 k-point): 40 s on 16 vCPUs (Intel Xeon).", "Our DFT code, HSE06 single point with band edges for the step to the valence-band top (8 atoms, 125 k-points): 26 s on 16 vCPUs (Intel Xeon).", "Its runs, timed or not, include those on the perfect crystal, and the semilocal search for the defect's structures."]}}